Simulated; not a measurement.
{"material": "amorphous AlGaO₃ on Ge", "family": "amorphous insulators on silicon, germanium and other cubic channels", "design": {"channel": "Ge", "host": "Al", "guest": "Ga", "share": 0.5, "nitrogen": 0}, "what": "one cell of amorphous AlGaO₃", "formula": "Al25Ga25O75", "method": "Quenched from the melt with the learned potential PET-MAD, which also gave the vibrations, and relaxed with its cell in r²SCAN (our DFT code). The gap with vibrations is from one snapshot, so its difference from the gap at rest is noisy. A gap is at Γ. It passes over one filled level for every 20 anions, and up to as many empty ones that are spread over fewer than ten atoms. The optical permittivity is from r²SCAN in VASP.", "check_against_measurements": {"summary": "This method failed its check, against internal photoemission from one group on 12 channels and photoemission from seven groups on silicon. Between channels, a change in the insulator's conduction edge over the channel's valence edge was 0.68 eV off (root mean square), where 0.5 was allowed and predicting no change gives 0.70. A change of insulator was 0.69 eV off for electrons, against 0.64, and 0.87 for holes, against 0.92. Without silica, both were about twice as far off as predicting no change. Against internal photoemission, the conduction edges of insulators other than silica lay 0.5 eV too low on silicon, on average, and 0.5 eV too high on germanium. Barriers for holes were 0.7 eV too high on average, and Al₂O₃'s and HfO₂'s on silicon 0.9 to 2.3 eV too high. Nine of the alloy channels weren't compared, SiGe among them. The channel's gap, which the barrier for electrons subtracts, is unchecked, as are the density, the permittivity and the bonds.", "properties": {}}, "caveats": ["By our own rule, a cell is partly crystallised if its cations' strongest Bragg peak is over half a perfect crystal's. Glassy ones have 0.15 to 0.4 of it, and some lie between.", "The hybrid's gaps of these glasses can miss those of real films by about 2 eV either way. Silica's is 9.9 eV against a measured 8.9 (Afanas'ev and Stesmans, 2000)."], "quench_ps": 13.8, "partly_crystallised": false, "density_g_cm3": 3.943, "optical_permittivity_zz": 2.984, "gap_ev": {"r2scan": 3.376, "hse06": 4.514, "dielectric_dependent_pbe0": 6.115, "dielectric_dependent_pbe0_with_vibrations": 5.763}, "cations": {"Al": {"anions_around": 4.52, "median_bond_angstrom": 1.808}, "Ga": {"anions_around": 4.52, "median_bond_angstrom": 1.894}}, "largest_force_left_ev_angstrom": 0.012, "structure_from_learned_potential": {"lattice_angstrom": [[11.579, 0.0, 0.0], [0.0, 11.579, 0.0], [0.0, 0.0, 11.579]], "sites_fractional": [["Ga", 0.1261, 0.1367, 0.9329], ["O", 0.5521, 0.6299, 0.2815], ["O", 0.8143, 0.2231, 0.8313], ["O", 0.0177, 0.6834, 0.2962], ["O", 0.5184, 0.9807, 0.582], ["O", 0.3417, 0.1106, 0.629], ["O", 0.123, 0.9737, 0.92], ["Ga", 0.2747, 0.1932, 0.7433], ["O", 0.2621, 0.5649, 0.7539], ["O", 0.4972, 0.8427, 0.3203], ["O", 0.8911, 0.463, 0.9891], ["O", 0.3315, 0.3403, 0.7379], ["O", 0.0571, 0.9482, 0.2794], ["O", 0.3456, 0.3965, 0.9855], ["Al", 0.4966, 0.1222, 0.6354], ["O", 0.5154, 0.2565, 0.552], ["Ga", 0.4634, 0.9081, 0.0068], ["Al", 0.0443, 0.1591, 0.6454], ["Ga", 0.496, 0.8391, 0.653], ["Ga", 0.933, 0.7331, 0.4319], ["O", 0.9542, 0.857, 0.0672], ["Ga", 0.7796, 0.0936, 0.5007], ["Ga", 0.0308, 0.877, 0.6827], ["Al", 0.6476, 0.2292, 0.8556], ["Ga", 0.3859, 0.3659, 0.5827], ["Ga", 0.5072, 0.4459, 0.9815], ["Al", 0.2736, 0.7207, 0.0904], ["O", 0.647, 0.4187, 0.3639], ["O", 0.992, 0.0285, 0.7052], ["Al", 0.6275, 0.5043, 0.2389], ["Al", 0.5844, 0.2823, 0.4138], ["Al", 0.8946, 0.7042, 0.8454], ["O", 0.8009, 0.6874, 0.5107], ["O", 0.8033, 0.4322, 0.568], ["Ga", 0.8029, 0.8166, 0.1085], ["Ga", 0.4776, 0.6969, 0.4125], ["Al", 0.2952, 0.4475, 0.846], ["O", 0.6485, 0.5155, 0.9406], ["O", 0.2902, 0.0394, 0.1769], ["O", 0.6857, 0.0004, 0.3927], ["Ga", 0.6671, 0.9697, 0.799], ["O", 0.6109, 0.9359, 0.9486], ["Al", 0.234, 0.883, 0.8735], ["O", 0.6598, 0.7666, 0.121], ["Ga", 0.8491, 0.1981, 0.0035], ["O", 0.3713, 0.9331, 0.8885], ["Al", 0.7722, 0.5573, 0.0153], ["O", 0.2775, 0.2849, 0.5031], ["O", 0.8126, 0.9953, 0.8606], ["O", 0.1155, 0.1179, 0.5228], ["Ga", 0.8286, 0.3366, 0.7018], ["Al", 0.1805, 0.4435, 0.0927], ["O", 0.5227, 0.0086, 0.1307], ["Al", 0.4234, 0.3454, 0.2123], ["Al", 0.388, 0.2461, 0.9721], ["O", 0.1665, 0.4743, 0.3709], ["O", 0.1525, 0.4477, 0.9339], ["O", 0.3282, 0.6854, 0.3791], ["O", 0.4161, 0.515, 0.5743], ["Ga", 0.0543, 0.9898, 0.4363], ["O", 0.3881, 0.748, 0.7054], ["O", 0.4202, 0.7763, 0.0968], ["Al", 0.8554, 0.0923, 0.7461], ["Ga", 0.6173, 0.4976, 0.7831], ["O", 0.0467, 0.4759, 0.1669], ["O", 0.2242, 0.967, 0.4243], ["O", 0.6407, 0.8333, 0.7258], ["O", 0.9665, 0.1019, 0.9641], ["Al", 0.9629, 0.9482, 0.9336], ["Al", 0.5372, 0.7612, 0.1993], ["O", 0.9021, 0.21, 0.6301], ["O", 0.2303, 0.7434, 0.9455], ["O", 0.6911, 0.1611, 0.9956], ["O", 0.7605, 0.5149, 0.1614], ["O", 0.5149, 0.2406, 0.2864], ["Ga", 0.4398, 0.0971, 0.2338], ["O", 0.997, 0.5877, 0.4897], ["O", 0.1706, 0.8248, 0.7405], ["Al", 0.902, 0.4195, 0.156], ["O", 0.8203, 0.645, 0.7266], ["Ga", 0.7963, 0.3821, 0.4194], ["O", 0.7696, 0.9861, 0.1522], ["O", 0.2638, 0.5766, 0.1431], ["Ga", 0.8941, 0.5587, 0.6065], ["O", 0.8667, 0.2775, 0.132], ["O", 0.8633, 0.8273, 0.2803], ["O", 0.9076, 0.4305, 0.3219], ["Ga", 0.6961, 0.7139, 0.6265], ["O", 0.3912, 0.2159, 0.1197], ["Ga", 0.2199, 0.9336, 0.2692], ["O", 0.2983, 0.1565, 0.8951], ["O", 0.588, 0.6094, 0.684], ["Al", 0.8078, 0.9694, 0.3013], ["O", 0.1444, 0.2262, 0.0589], ["O", 0.9523, 0.8382, 0.8182], ["Al", 0.6575, 0.0304, 0.0612], ["O", 0.8202, 0.695, 0.9764], ["O", 0.0268, 0.628, 0.8433], ["O", 0.9471, 0.4388, 0.7353], ["O", 0.2564, 0.3545, 0.1961], ["O", 0.5248, 0.2919, 0.925], ["O", 0.2227, 0.1923, 0.3258], ["O", 0.6713, 0.354, 0.754], ["O", 0.5772, 0.1164, 0.77], ["Al", 0.4169, 0.6004, 0.6994], ["Al", 0.2334, 0.1908, 0.1722], ["O", 0.4235, 0.0678, 0.3915], ["Ga", 0.0053, 0.4728, 0.879], ["Al", 0.2443, 0.3421, 0.3638], ["O", 0.5225, 0.4409, 0.1417], ["Al", 0.0223, 0.8161, 0.2085], ["O", 0.7516, 0.0429, 0.6455], ["O", 0.3857, 0.4237, 0.3421], ["O", 0.0052, 0.8546, 0.5251], ["Ga", 0.5358, 0.9548, 0.4235], ["O", 0.1819, 0.8061, 0.1755], ["O", 0.8981, 0.0436, 0.4056], ["Ga", 0.1726, 0.6774, 0.8081], ["Ga", 0.2928, 0.5556, 0.3075], ["Al", 0.0295, 0.5307, 0.3346], ["O", 0.4543, 0.5118, 0.833], ["O", 0.7294, 0.234, 0.4423], ["Al", 0.2705, 0.1175, 0.4654], ["O", 0.1184, 0.2044, 0.7704], ["O", 0.5645, 0.7656, 0.5222]]}, "structure_after_r2scan": {"lattice_angstrom": [[11.7, 0.032, 0.071], [0.032, 11.866, 0.146], [0.071, 0.146, 10.975]], "sites_fractional": [["Ga", 0.1342, 0.1363, 0.9252], ["O", 0.5509, 0.6269, 0.3], ["O", 0.8145, 0.2233, 0.8313], ["O", 0.0144, 0.6809, 0.2773], ["O", 0.5153, 0.9832, 0.5992], ["O", 0.3327, 0.1171, 0.6195], ["O", 0.1265, 0.975, 0.9144], ["Ga", 0.2625, 0.2297, 0.7091], ["O", 0.2684, 0.5707, 0.747], ["O", 0.4872, 0.8585, 0.3027], ["O", 0.8903, 0.4711, 0.9887], ["O", 0.3494, 0.3558, 0.7353], ["O", 0.0662, 0.9406, 0.2685], ["O", 0.341, 0.3962, 0.99], ["Al", 0.485, 0.1253, 0.6396], ["O", 0.5031, 0.2635, 0.5533], ["Ga", 0.465, 0.9085, 0.0036], ["Al", 0.0425, 0.1567, 0.6333], ["Ga", 0.4968, 0.8432, 0.6718], ["Ga", 0.9243, 0.7335, 0.421], ["O", 0.9557, 0.8558, 0.064], ["Ga", 0.7785, 0.0923, 0.4968], ["Ga", 0.0308, 0.8809, 0.6765], ["Al", 0.6455, 0.2328, 0.8587], ["Ga", 0.387, 0.3882, 0.5625], ["Ga", 0.5055, 0.4442, 0.9881], ["Al", 0.2849, 0.7148, 0.0859], ["O", 0.6412, 0.4141, 0.3726], ["O", 0.9931, 0.0297, 0.704], ["Al", 0.6215, 0.5054, 0.2466], ["Al", 0.5854, 0.278, 0.4167], ["Al", 0.9011, 0.7064, 0.8461], ["O", 0.7922, 0.6845, 0.5034], ["O", 0.8001, 0.4345, 0.5675], ["Ga", 0.8037, 0.8108, 0.1131], ["Ga", 0.4665, 0.6606, 0.4446], ["Al", 0.2967, 0.453, 0.8437], ["O", 0.6473, 0.5173, 0.9479], ["O", 0.2911, 0.0386, 0.1828], ["O", 0.6823, 0.9938, 0.4011], ["Ga", 0.675, 0.9741, 0.7873], ["O", 0.6111, 0.9338, 0.9397], ["Al", 0.2367, 0.8854, 0.8653], ["O", 0.6633, 0.7556, 0.1314], ["Ga", 0.8521, 0.1932, 0.0068], ["O", 0.3718, 0.9375, 0.8805], ["Al", 0.7704, 0.5611, 0.0202], ["O", 0.2453, 0.3191, 0.5419], ["O", 0.8146, 0.9964, 0.8715], ["O", 0.1147, 0.1065, 0.5095], ["Ga", 0.8339, 0.3357, 0.7017], ["Al", 0.1877, 0.4412, 0.0908], ["O", 0.5202, 0.0173, 0.1174], ["Al", 0.4171, 0.3371, 0.2241], ["Al", 0.3832, 0.2495, 0.9649], ["O", 0.1603, 0.4759, 0.3756], ["O", 0.1538, 0.4477, 0.9268], ["O", 0.3306, 0.6803, 0.3698], ["O", 0.4261, 0.5408, 0.5627], ["Ga", 0.0494, 0.984, 0.4271], ["O", 0.3924, 0.7495, 0.7264], ["O", 0.4277, 0.7695, 0.0891], ["Al", 0.8615, 0.0958, 0.7536], ["Ga", 0.6237, 0.4988, 0.7833], ["O", 0.0506, 0.4728, 0.1619], ["O", 0.2244, 0.9472, 0.4307], ["O", 0.6487, 0.8332, 0.7259], ["O", 0.9712, 0.1043, 0.9562], ["Al", 0.9657, 0.9522, 0.9309], ["Al", 0.536, 0.7558, 0.2087], ["O", 0.9028, 0.2102, 0.6218], ["O", 0.2327, 0.7458, 0.9389], ["O", 0.6932, 0.1623, 0.0027], ["O", 0.7556, 0.5102, 0.1701], ["O", 0.5139, 0.2347, 0.2898], ["Ga", 0.4423, 0.0915, 0.2358], ["O", 0.9908, 0.5936, 0.4841], ["O", 0.1724, 0.8294, 0.7273], ["Al", 0.9066, 0.4169, 0.1524], ["O", 0.8197, 0.6428, 0.7324], ["Ga", 0.793, 0.3783, 0.4165], ["O", 0.7666, 0.975, 0.1482], ["O", 0.2675, 0.5719, 0.1382], ["Ga", 0.8898, 0.5573, 0.6065], ["O", 0.8721, 0.2781, 0.1334], ["O", 0.8591, 0.8252, 0.2892], ["O", 0.9102, 0.4286, 0.3228], ["Ga", 0.6977, 0.7171, 0.6284], ["O", 0.3856, 0.2158, 0.1223], ["Ga", 0.2307, 0.9196, 0.2684], ["O", 0.2956, 0.1723, 0.8739], ["O", 0.5898, 0.6138, 0.6844], ["Al", 0.801, 0.9617, 0.3041], ["O", 0.1466, 0.2176, 0.0624], ["O", 0.9514, 0.8398, 0.8159], ["Al", 0.659, 0.0266, 0.0529], ["O", 0.8262, 0.6942, 0.9841], ["O", 0.0323, 0.6316, 0.8333], ["O", 0.9482, 0.44, 0.7307], ["O", 0.2533, 0.3527, 0.2071], ["O", 0.524, 0.2956, 0.9315], ["O", 0.2452, 0.1927, 0.3447], ["O", 0.6762, 0.3586, 0.7588], ["O", 0.5788, 0.1257, 0.7692], ["Al", 0.4236, 0.6085, 0.7093], ["Al", 0.237, 0.186, 0.1798], ["O", 0.425, 0.0563, 0.4006], ["Ga", 0.0085, 0.4797, 0.8759], ["Al", 0.2313, 0.34, 0.3819], ["O", 0.5115, 0.4421, 0.156], ["Al", 0.0369, 0.8125, 0.1954], ["O", 0.7592, 0.0422, 0.6518], ["O", 0.3776, 0.4123, 0.3674], ["O", 0.9962, 0.8521, 0.5174], ["Ga", 0.5337, 0.9354, 0.4317], ["O", 0.1934, 0.7997, 0.1715], ["O", 0.8954, 0.0419, 0.3962], ["Ga", 0.1779, 0.6831, 0.7965], ["Ga", 0.2868, 0.5508, 0.3108], ["Al", 0.027, 0.5328, 0.3279], ["O", 0.4566, 0.5157, 0.8385], ["O", 0.7282, 0.2319, 0.4436], ["Al", 0.277, 0.0849, 0.4658], ["O", 0.1124, 0.2124, 0.7578], ["O", 0.546, 0.7747, 0.5209]]}, "run_times": ["r²SCAN and HSE06 on the channel's crystal in our DFT code (8 atoms): 44 s on 16 vCPUs (Intel Xeon).", "melt, quench and vibrations of the glass with PET-MAD, 6 runs (125 atoms): 2,563 to 3,198 s each on 4 vCPUs (AMD EPYC).", "r²SCAN relaxation of the glass in our DFT code, 6 runs (125 atoms): 83 to 258 s each on 16 vCPUs (AMD EPYC).", "levels of the glass in our DFT code, once with HSE06 and twice with dielectric-dependent PBE0, 6 runs (125 atoms): 264 to 330 s each on 16 vCPUs (AMD EPYC).", "melt and quench of the insulator on the channel with PET-MAD, 10 runs (254 atoms): 1,251 to 1,963 s each on 16 vCPUs (AMD EPYC).", "r²SCAN relaxation of the stack in our DFT code, 10 runs (254 atoms): 256 to 722 s each on 16 vCPUs (AMD EPYC, Intel Xeon)."]}